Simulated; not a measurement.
{"material": "amorphous Ta₀.₆Ba₀.₄O₁.₉ on GaN", "family": "amorphous insulators on GaN and silicon carbide", "design": {"channel": "GaN", "host": "Ta", "guest": "Ba", "share": 0.4, "nitrogen": 0}, "what": "one cell of amorphous Ta₀.₆Ba₀.₄O₁.₉", "formula": "Ba13Ta20O63", "method": "Quenched from the melt with the learned potential PET-MAD, which also gave the vibrations, and relaxed with its cell in r²SCAN (our DFT code). The gap with vibrations is from one snapshot, so its difference from the gap at rest is noisy. A gap is at Γ. It passes over one filled level for every 20 anions, and up to as many empty ones that are spread over fewer than ten atoms. The optical permittivity is from r²SCAN in VASP.", "check_against_measurements": {"summary": "Barriers for holes were compared with 18 photoemission values from three groups, mostly of simple oxides on GaN. A change of insulator within one group's values was 0.63 eV off, against 1.03 eV for predicting no change, but among the metal oxides alone it was hardly better than predicting no change. Barriers for electrons failed the same check (1.6 eV off, no better than no change), and oxynitrides, the interface's own dipole and the other properties are unchecked.", "properties": {"barrier for holes": {"bar": "missed, with an error in a change of 0.63 eV, where 0.5 was allowed and predicting no change gives 1.03", "least_change_taken_as_resolved": "0.65 eV"}}, "failed": {"barrier for electrons": "an error in a change of 1.63 eV, against a bar of 0.50 and 1.60 for predicting no change"}}, "known_limit": "Against 12 measured cases on GaN and SiC, ten of this method's conduction edges were within about 0.8 eV, as often high as low. MgO's was about 3 eV too low, and that of an oxide of Al and Ti 1.5 eV too high. So a change in the barrier for electrons between insulators was no better than predicting none.", "caveats": ["By our own rule, a cell is partly crystallised if its cations' strongest Bragg peak is over half a perfect crystal's. Glassy ones have 0.15 to 0.4 of it, and some lie between.", "The hybrid's gaps of these glasses can miss those of real films by about 2 eV either way. Silica's is 9.9 eV against a measured 8.9 (Afanas'ev and Stesmans, 2000), and MgO's barriers on GaN are 2.3 eV for holes and 0.1 for electrons, against a measured 1.2 and 2.8 (Supardan and colleagues, 2019)."], "quench_ps": 14.1, "partly_crystallised": false, "density_g_cm3": 6.548, "optical_permittivity_zz": 3.514, "gap_ev": {"r2scan": 4.4, "hse06": 5.479, "dielectric_dependent_pbe0": 6.572, "dielectric_dependent_pbe0_with_vibrations": 6.304}, "cations": {"Ba": {"anions_around": 6.692, "median_bond_angstrom": 2.766}, "Ta": {"anions_around": 5.55, "median_bond_angstrom": 1.957}}, "largest_force_left_ev_angstrom": 0.049, "structure_from_learned_potential": {"lattice_angstrom": [[11.812, 0.0, 0.0], [0.0, 11.812, 0.0], [0.0, 0.0, 11.812]], "sites_fractional": [["Ta", 0.9161, 0.6546, 0.504], ["Ba", 0.3634, 0.8321, 0.7358], ["O", 0.214, 0.3641, 0.8584], ["Ba", 0.5362, 0.1243, 0.8524], ["O", 0.5556, 0.2079, 0.6388], ["O", 0.3939, 0.5025, 0.4448], ["O", 0.4156, 0.9316, 0.4689], ["Ba", 0.102, 0.3896, 0.051], ["O", 0.6369, 0.3101, 0.1154], ["Ta", 0.0817, 0.4043, 0.5507], ["O", 0.7478, 0.4297, 0.6137], ["O", 0.0617, 0.0686, 0.0079], ["Ba", 0.2569, 0.2104, 0.6976], ["O", 0.6369, 0.6686, 0.9395], ["O", 0.3959, 0.6742, 0.2781], ["O", 0.4436, 0.1627, 0.042], ["O", 0.4606, 0.4392, 0.2204], ["O", 0.8174, 0.3056, 0.2703], ["O", 0.898, 0.9409, 0.7219], ["O", 0.2656, 0.9959, 0.0791], ["Ba", 0.0455, 0.026, 0.2331], ["O", 0.4667, 0.9628, 0.2067], ["Ta", 0.9978, 0.6812, 0.1984], ["O", 0.4503, 0.2123, 0.2437], ["Ta", 0.5085, 0.084, 0.5627], ["O", 0.8178, 0.5513, 0.4208], ["Ta", 0.4517, 0.3186, 0.1069], ["O", 0.9747, 0.008, 0.5127], ["O", 0.2556, 0.5595, 0.9718], ["O", 0.8771, 0.2849, 0.028], ["Ba", 0.0979, 0.6548, 0.7974], ["Ta", 0.3331, 0.4619, 0.8734], ["Ta", 0.0562, 0.9406, 0.6445], ["Ta", 0.2803, 0.0025, 0.4379], ["O", 0.6314, 0.0519, 0.4635], ["O", 0.3604, 0.682, 0.5793], ["O", 0.6749, 0.8231, 0.7772], ["Ta", 0.7053, 0.6507, 0.0838], ["O", 0.4905, 0.9946, 0.6878], ["O", 0.2672, 0.0931, 0.2957], ["O", 0.7495, 0.4977, 0.0281], ["Ta", 0.183, 0.9995, 0.9286], ["Ta", 0.8158, 0.0212, 0.4875], ["Ta", 0.6291, 0.8491, 0.9356], ["O", 0.4787, 0.8715, 0.9314], ["O", 0.0833, 0.4672, 0.3938], ["O", 0.0583, 0.8158, 0.16], ["Ba", 0.2817, 0.3193, 0.3481], ["O", 0.6713, 0.8124, 0.0935], ["O", 0.3032, 0.0695, 0.8561], ["O", 0.0908, 0.0269, 0.7775], ["O", 0.7558, 0.8863, 0.5419], ["O", 0.6103, 0.4437, 0.4062], ["Ta", 0.9589, 0.379, 0.3201], ["Ta", 0.8116, 0.8044, 0.6965], ["O", 0.2963, 0.3245, 0.1163], ["O", 0.8869, 0.7121, 0.7938], ["O", 0.9538, 0.7921, 0.5761], ["O", 0.8618, 0.6821, 0.1105], ["O", 0.3728, 0.1483, 0.4977], ["O", 0.6188, 0.6061, 0.2059], ["Ba", 0.6365, 0.2379, 0.3491], ["Ta", 0.3766, 0.0764, 0.1674], ["Ta", 0.6729, 0.5448, 0.5086], ["Ta", 0.385, 0.5331, 0.6183], ["O", 0.9954, 0.3437, 0.6825], ["O", 0.9264, 0.347, 0.4794], ["O", 0.8185, 0.0184, 0.3341], ["O", 0.9206, 0.4732, 0.1912], ["O", 0.4634, 0.4018, 0.9602], ["O", 0.7865, 0.2727, 0.7793], ["O", 0.2208, 0.4776, 0.5972], ["O", 0.5892, 0.6576, 0.4249], ["O", 0.406, 0.4023, 0.7285], ["O", 0.0555, 0.2775, 0.2577], ["Ta", 0.8421, 0.305, 0.6381], ["Ba", 0.6026, 0.8604, 0.3391], ["Ba", 0.8851, 0.0978, 0.8884], ["Ta", 0.4922, 0.5607, 0.3231], ["O", 0.9854, 0.6956, 0.3603], ["O", 0.0084, 0.5653, 0.59], ["O", 0.5527, 0.5453, 0.6243], ["O", 0.1945, 0.8912, 0.3702], ["O", 0.3397, 0.5959, 0.7731], ["O", 0.8039, 0.1706, 0.5602], ["Ba", 0.2187, 0.6819, 0.4225], ["Ba", 0.6447, 0.4692, 0.8176], ["O", 0.6933, 0.9927, 0.9334], ["Ba", 0.2867, 0.7511, 0.091], ["O", 0.7723, 0.6687, 0.5922], ["Ta", 0.7874, 0.3675, 0.1177], ["O", 0.1212, 0.5946, 0.1685], ["O", 0.1501, 0.2717, 0.5159], ["O", 0.1923, 0.0169, 0.5729], ["O", 0.1906, 0.8426, 0.9095], ["O", 0.1465, 0.8154, 0.6654]]}, "structure_after_r2scan": {"lattice_angstrom": [[11.51, -0.55, 0.095], [-0.55, 11.905, -0.191], [0.095, -0.191, 11.897]], "sites_fractional": [["Ta", 0.9167, 0.6407, 0.509], ["Ba", 0.3869, 0.8476, 0.7303], ["O", 0.199, 0.3544, 0.8555], ["Ba", 0.566, 0.1352, 0.8862], ["O", 0.6337, 0.2267, 0.566], ["O", 0.3775, 0.5078, 0.4413], ["O", 0.4395, 0.9411, 0.4915], ["Ba", 0.0979, 0.3919, 0.0572], ["O", 0.6206, 0.3284, 0.1058], ["Ta", 0.0571, 0.3933, 0.5629], ["O", 0.7403, 0.4312, 0.6076], ["O", 0.0603, 0.0649, 0.9933], ["Ba", 0.2714, 0.2026, 0.6938], ["O", 0.6382, 0.679, 0.94], ["O", 0.4086, 0.6848, 0.2865], ["O", 0.451, 0.1631, 0.0595], ["O", 0.4258, 0.4521, 0.2084], ["O", 0.7973, 0.3158, 0.254], ["O", 0.9147, 0.9205, 0.7335], ["O", 0.2592, 0.9985, 0.0847], ["Ba", 0.0346, 0.0209, 0.214], ["O", 0.4526, 0.9995, 0.2548], ["Ta", 0.0016, 0.6729, 0.2108], ["O", 0.4294, 0.2373, 0.2514], ["Ta", 0.5334, 0.0875, 0.5526], ["O", 0.8232, 0.5282, 0.416], ["Ta", 0.4351, 0.3266, 0.1036], ["O", 0.9925, 0.9875, 0.5147], ["O", 0.2452, 0.5564, 0.9695], ["O", 0.8652, 0.3041, 0.0156], ["Ba", 0.0933, 0.6575, 0.7958], ["Ta", 0.3228, 0.4614, 0.8696], ["Ta", 0.0701, 0.9273, 0.6414], ["Ta", 0.3032, 0.9974, 0.4284], ["O", 0.656, 0.036, 0.4598], ["O", 0.3764, 0.6864, 0.5841], ["O", 0.6678, 0.8233, 0.7742], ["Ta", 0.7062, 0.6611, 0.0842], ["O", 0.5033, 0.0501, 0.698], ["O", 0.2464, 0.0951, 0.3078], ["O", 0.7537, 0.5153, 0.0203], ["Ta", 0.1917, 0.0021, 0.9278], ["Ta", 0.8315, 0.0068, 0.4907], ["Ta", 0.6381, 0.8541, 0.9392], ["O", 0.4877, 0.8835, 0.9388], ["O", 0.0715, 0.4653, 0.4093], ["O", 0.0708, 0.8083, 0.168], ["Ba", 0.255, 0.3213, 0.35], ["O", 0.6722, 0.8211, 0.0977], ["O", 0.3194, 0.0844, 0.8679], ["O", 0.1148, 0.0253, 0.768], ["O", 0.7634, 0.8716, 0.5451], ["O", 0.5884, 0.4284, 0.3905], ["Ta", 0.9389, 0.385, 0.3269], ["Ta", 0.8076, 0.7928, 0.6958], ["O", 0.2753, 0.2879, 0.1092], ["O", 0.8585, 0.6901, 0.7905], ["O", 0.9622, 0.7803, 0.5864], ["O", 0.8622, 0.6953, 0.1275], ["O", 0.4076, 0.1523, 0.4867], ["O", 0.6146, 0.6036, 0.1991], ["Ba", 0.6232, 0.2158, 0.328], ["Ta", 0.3631, 0.0912, 0.1824], ["Ta", 0.6647, 0.5222, 0.4975], ["Ta", 0.3752, 0.5375, 0.6209], ["O", 0.9537, 0.3408, 0.6828], ["O", 0.9013, 0.3234, 0.4732], ["O", 0.8417, 0.0066, 0.3362], ["O", 0.9166, 0.4886, 0.1942], ["O", 0.4453, 0.4058, 0.9604], ["O", 0.7385, 0.2718, 0.7794], ["O", 0.2056, 0.4819, 0.6056], ["O", 0.603, 0.6455, 0.417], ["O", 0.3959, 0.4057, 0.7252], ["O", 0.0347, 0.2904, 0.2573], ["Ta", 0.7895, 0.284, 0.6335], ["Ba", 0.5972, 0.8508, 0.3389], ["Ba", 0.9087, 0.1181, 0.8532], ["Ta", 0.4842, 0.5618, 0.3216], ["O", 0.993, 0.6948, 0.3702], ["O", 0.9989, 0.5584, 0.6006], ["O", 0.5466, 0.5372, 0.6128], ["O", 0.2401, 0.8706, 0.358], ["O", 0.3376, 0.5979, 0.7744], ["O", 0.8323, 0.1315, 0.6008], ["Ba", 0.2222, 0.672, 0.4314], ["Ba", 0.6643, 0.5022, 0.807], ["O", 0.7203, 0.9953, 0.9331], ["Ba", 0.2856, 0.7586, 0.0975], ["O", 0.7676, 0.6578, 0.5831], ["Ta", 0.7805, 0.387, 0.1086], ["O", 0.1312, 0.5975, 0.1835], ["O", 0.1359, 0.2705, 0.5352], ["O", 0.2109, 0.0096, 0.5575], ["O", 0.1979, 0.8467, 0.9043], ["O", 0.1665, 0.8135, 0.6596]]}, "run_times": ["r²SCAN and HSE06 on the channel's crystal in our DFT code (4 atoms): 11 s on 16 vCPUs (Intel Xeon).", "melt, quench and vibrations of the glass with PET-MAD, 6 runs (96 atoms): 1,093 to 2,024 s each on 4 vCPUs (AMD EPYC, Intel Xeon).", "r²SCAN relaxation of the glass in our DFT code, 6 runs (96 atoms): 195 to 939 s each on 16 vCPUs (AMD EPYC, Intel Xeon).", "levels of the glass in our DFT code, once with HSE06 and twice with dielectric-dependent PBE0, 6 runs (96 atoms): 274 to 909 s each on 16 vCPUs (AMD EPYC, Intel Xeon).", "melt and quench of the insulator on the channel with PET-MAD, 10 runs (273 atoms): 999 to 2,348 s each on 16 vCPUs (AMD EPYC, Intel Xeon).", "r²SCAN relaxation of the stack in our DFT code, 10 runs (363 atoms): 420 to 956 s each on 16 vCPUs (AMD EPYC, Intel Xeon)."]}